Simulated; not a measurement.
{"material": "Hf(0001) on SiO₂(0001) (quartz structure)", "family": "metal films on ceramics with which they would react", "design": {"metal": "Hf(0001)", "substrate": "SiO2(0001)"}, "interface": "Hf(0001) on SiO₂(0001) (quartz structure)", "metal_structure": "hcp", "model": "A clean film on a clean face, at 0 K. It is strained to a common cell with at least six of its atoms to a layer, and never to a smaller one or a multiple of that, even where the two lattices match, so it usually meets the face at many different sites. The work of adhesion is the work to part them, or twice the metal's surface energy if that is less. The contact angle follows from it by the Young–Dupré equation.", "method": "r²SCAN+rVV10 with PAW, in the DFT code. The learned potential PET-MAD searched for the face's reconstruction and the film's placing, and DFT relaxed the lowest that it found, with the ceramic's lower half held and the film's outer layers rigid. There is no dipole correction. Each material's crystal, the ceramic's surface energy and the metal's were calculated once beforehand, and aren't among this design's timed runs. The crystals are from the DFT code, and a surface energy whose method isn't given above is from the DFT code.", "check_against_measurements": {"summary": "This method failed its check. On 45 pairs that would react, changes in the work of adhesion were 1.3 J/m² from those of liquid drops, mostly read at second hand, where 0.45 was allowed and predicting none gives 0.94. Under half of the large changes had the right sign. The drops' works were divided by 0.78, for temperature. A real drop lies on the products of its reaction, while this film lies on the unreacted crystal. The angle was not scored, and the height and any barrier are unchecked.", "properties": {}}, "work_of_adhesion_J_per_m2": 0.24, "work_to_part_J_per_m2": 0.24, "work_to_part_before_sides_relax_J_per_m2": 0.25, "work_to_part_by_PET_MAD_J_per_m2": 0.25, "given_back_as_sides_relax_J_per_m2": {"film": 0.0, "ceramic": 0.0}, "contact_angle_degrees": 153, "metal_surface_energy_J_per_m2": 2.17, "ceramic_surface_energy_mean_of_both_faces_J_per_m2": 0.79, "first_layer_above_highest_ceramic_atom_angstrom": 3.63, "first_layer_to_nearest_ceramic_atom": {"Hf–O": {"least_angstrom": 3.62, "mean_angstrom": 3.91, "film_atoms": 7, "film_atoms_near_the_least": 2, "near_means_within_angstrom": 0.35}, "Hf–Si": {"least_angstrom": 4.33, "mean_angstrom": 4.53, "film_atoms": 7, "film_atoms_near_the_least": 6, "near_means_within_angstrom": 0.35}}, "in_the_top_angstrom_of_a_cell_of_the_bare_face": "3 O and 2 Si", "area_angstrom2": 61.7, "film_principal_strains": [0.0013, 0.0013], "angle_as_laid_between_film_shortest_in_plane_bond_and_face_shortest_repeat_degrees": 10.9, "k_mesh": [4, 4, 1], "electron_barrier_with_HSE06_edges_eV": 2.25, "ceramic_HSE06_gap_on_its_mesh_eV": 7.91, "barrier_range_over_the_middle_atoms_eV": 0.13, "barrier_definition": "The bulk's HSE06 conduction edge, lined up on the electrostatic potential at the slab's middle atoms, less the slab's r²SCAN+rVV10 Fermi level. The range is the span of those atoms' line-ups. That span is between single sites of a thin, relaxed slab, and isn't the mean's error. In 173 test designs the innermost atoms alone moved the mean by at most about 0.25 eV.", "structure_relaxed_by_PET_MAD": {"cell_angstrom": [[0.0, -8.44, 0.0], [7.309, -4.22, 0.0], [0.0, 0.0, 35.621]], "elements": ["O", "O", "O", "Si", "Si", "Si", "O", "O", "O", "O", "O", "O", "Si", "Si", "Si", "O", "O", "O", "O", "O", "O", "Si", "Si", "Si", "O", "O", "O", "O", "O", "O", "Si", "Si", "Si", "O", "O", "O", "O", "O", "O", "Si", "Si", "Si", "O", "O", "O", "O", "O", "O", "Si", "Si", "Si", "O", "O", "O", "O", "O", "O", "Si", "Si", "Si", "O", "O", "O", "O", "O", "O", "Si", "Si", "Si", "O", "O", "O", "O", "O", "O", "Si", "Si", "Si", "O", "O", "O", "Hf", "Hf", "Hf", "Hf", "Hf", "Hf", "Hf", "Hf", "Hf", "Hf", "Hf", "Hf", "Hf", "Hf", "Hf", "Hf", "Hf", "Hf", "Hf", "Hf", "Hf", "Hf", "Hf", "Hf", "Hf", "Hf", "Hf", "Hf"], "positions_angstrom": [[4.283, -10.373, 5.584], [1.847, -6.153, 5.584], [6.72, -6.153, 5.584], [3.694, -8.987, 6.124], [1.257, -4.767, 6.124], [6.13, -4.767, 6.124], [7.093, -11.983, 5.731], [4.657, -7.763, 5.731], [2.22, -3.543, 5.731], [2.231, -8.72, 5.5], [7.104, -8.72, 5.5], [4.667, -4.5, 5.5], [1.318, -7.563, 6.151], [6.191, -7.563, 6.151], [3.755, -3.343, 6.151], [1.113, -4.883, 7.738], [5.986, -4.883, 7.738], [3.549, -9.103, 7.738], [1.45, -7.615, 7.778], [6.323, -7.615, 7.778], [3.887, -3.395, 7.778], [2.37, -8.571, 8.711], [7.243, -8.571, 8.711], [4.807, -4.351, 8.711], [6.28, -9.734, 9.27], [3.844, -5.514, 9.27], [1.407, -1.294, 9.27], [3.076, -7.883, 9.984], [0.639, -3.663, 9.984], [5.512, -3.663, 9.984], [3.735, -6.518, 10.525], [1.298, -2.298, 10.525], [6.171, -10.738, 10.525], [0.341, -6.737, 11.128], [5.214, -6.737, 11.128], [2.777, -2.517, 11.128], [2.785, -5.953, 11.708], [0.349, -1.733, 11.708], [5.222, -10.173, 11.708], [1.306, -6.179, 12.306], [6.178, -6.179, 12.306], [3.742, -10.399, 12.306], [0.816, -4.77, 12.933], [5.668, -4.792, 12.968], [3.253, -8.995, 12.954], [1.318, -7.282, 13.506], [6.188, -7.288, 13.501], [3.754, -3.066, 13.507], [2.258, -8.446, 14.091], [7.132, -8.452, 14.074], [4.683, -4.23, 14.108], [6.284, -9.706, 14.639], [3.819, -5.454, 14.725], [1.403, -1.256, 14.658], [3.03, -7.846, 15.395], [0.611, -3.645, 15.37], [5.483, -3.628, 15.393], [3.557, -6.441, 15.951], [1.141, -2.229, 15.892], [6.023, -10.648, 15.896], [7.3, -10.949, 16.872], [4.823, -6.771, 16.931], [2.421, -2.553, 16.859], [2.526, -5.72, 16.992], [0.092, -1.478, 16.894], [4.983, -9.871, 16.884], [0.097, -6.842, 18.476], [4.97, -6.838, 18.533], [2.533, -2.618, 18.464], [5.941, -10.845, 19.135], [3.552, -6.567, 19.29], [1.085, -2.391, 19.15], [0.689, -8.272, 18.912], [5.547, -8.276, 18.963], [3.1, -4.034, 18.969], [0.121, -1.275, 18.485], [4.988, -9.707, 18.479], [2.551, -5.495, 18.582], [3.494, -9.894, 19.036], [1.054, -5.714, 19.136], [5.952, -5.683, 19.082], [1.654, -8.786, 22.592], [2.69, -11.833, 22.603], [5.82, -12.424, 22.58], [3.73, -14.826, 22.421], [6.858, -15.415, 22.59], [4.774, -17.82, 22.591], [0.625, -14.205, 22.55], [7.23, -13.602, 24.992], [0.936, -12.402, 24.993], [4.093, -13.035, 24.97], [2.019, -15.398, 24.959], [5.105, -16.006, 24.972], [3.047, -10.007, 24.992], [6.181, -19.035, 24.968], [1.657, -8.783, 27.607], [2.701, -11.797, 27.607], [5.834, -12.4, 27.607], [3.745, -14.812, 27.607], [6.878, -15.414, 27.607], [4.789, -17.826, 27.607], [0.613, -14.209, 27.607], [7.226, -13.606, 30.121], [0.961, -12.4, 30.121], [4.093, -13.003, 30.121], [2.005, -15.414, 30.121], [5.138, -16.017, 30.121], [3.049, -9.989, 30.121], [6.182, -19.032, 30.121]]}, "structure_relaxed_by_DFT": {"cell_angstrom": [[0.0, -8.44, 0.0], [7.309, -4.22, 0.0], [0.0, 0.0, 35.621]], "elements": ["O", "O", "O", "Si", "Si", "Si", "O", "O", "O", "O", "O", "O", "Si", "Si", "Si", "O", "O", "O", "O", "O", "O", "Si", "Si", "Si", "O", "O", "O", "O", "O", "O", "Si", "Si", "Si", "O", "O", "O", "O", "O", "O", "Si", "Si", "Si", "O", "O", "O", "O", "O", "O", "Si", "Si", "Si", "O", "O", "O", "O", "O", "O", "Si", "Si", "Si", "O", "O", "O", "O", "O", "O", "Si", "Si", "Si", "O", "O", "O", "O", "O", "O", "Si", "Si", "Si", "O", "O", "O", "Hf", "Hf", "Hf", "Hf", "Hf", "Hf", "Hf", "Hf", "Hf", "Hf", "Hf", "Hf", "Hf", "Hf", "Hf", "Hf", "Hf", "Hf", "Hf", "Hf", "Hf", "Hf", "Hf", "Hf", "Hf", "Hf", "Hf", "Hf"], "positions_angstrom": [[4.283, -10.373, 5.584], [1.847, -6.153, 5.584], [6.72, -6.153, 5.584], [3.694, -8.987, 6.124], [1.257, -4.767, 6.124], [6.13, -4.767, 6.124], [7.093, -11.983, 5.731], [4.657, -7.763, 5.731], [2.22, -3.543, 5.731], [2.231, -8.72, 5.5], [7.104, -8.72, 5.5], [4.667, -4.5, 5.5], [1.318, -7.563, 6.151], [6.191, -7.563, 6.151], [3.755, -3.343, 6.151], [1.113, -4.883, 7.738], [5.986, -4.883, 7.738], [3.549, -9.103, 7.738], [1.45, -7.615, 7.778], [6.323, -7.615, 7.778], [3.887, -3.395, 7.778], [2.37, -8.571, 8.711], [7.243, -8.571, 8.711], [4.807, -4.351, 8.711], [6.28, -9.734, 9.27], [3.844, -5.514, 9.27], [1.407, -1.294, 9.27], [3.076, -7.883, 9.984], [0.639, -3.663, 9.984], [5.512, -3.663, 9.984], [3.735, -6.518, 10.525], [1.298, -2.298, 10.525], [6.171, -10.738, 10.525], [0.341, -6.737, 11.128], [5.214, -6.737, 11.128], [2.777, -2.517, 11.128], [2.785, -5.953, 11.708], [0.349, -1.733, 11.708], [5.222, -10.173, 11.708], [1.306, -6.179, 12.306], [6.178, -6.179, 12.306], [3.742, -10.399, 12.306], [0.813, -4.769, 12.92], [5.678, -4.776, 12.932], [3.252, -8.989, 12.926], [1.312, -7.302, 13.475], [6.184, -7.302, 13.474], [3.748, -3.081, 13.477], [2.253, -8.459, 14.085], [7.125, -8.461, 14.08], [4.685, -4.24, 14.093], [6.278, -9.726, 14.606], [3.832, -5.495, 14.636], [1.408, -1.287, 14.608], [3.033, -7.852, 15.36], [0.607, -3.642, 15.351], [5.481, -3.634, 15.358], [3.575, -6.44, 15.913], [1.15, -2.225, 15.889], [6.024, -10.656, 15.893], [7.314, -10.966, 16.826], [4.862, -6.766, 16.845], [2.44, -2.546, 16.82], [2.539, -5.678, 16.896], [0.106, -1.452, 16.853], [4.982, -9.879, 16.857], [0.113, -6.838, 18.45], [4.985, -6.838, 18.468], [2.548, -2.617, 18.445], [5.954, -10.856, 19.088], [3.533, -6.617, 19.139], [1.084, -2.41, 19.087], [0.718, -8.266, 18.859], [5.584, -8.267, 18.883], [3.142, -4.039, 18.89], [0.13, -1.268, 18.464], [5.002, -9.708, 18.469], [2.564, -5.488, 18.509], [3.5, -9.882, 18.998], [1.061, -5.675, 19.036], [5.943, -5.663, 19.006], [1.651, -8.784, 22.764], [2.698, -11.812, 22.783], [5.832, -12.415, 22.749], [3.744, -14.821, 22.748], [6.871, -15.418, 22.765], [4.783, -17.83, 22.785], [0.614, -14.217, 22.758], [7.223, -13.61, 25.125], [0.948, -12.41, 25.127], [4.096, -13.014, 25.124], [2.008, -15.416, 25.123], [5.132, -16.018, 25.129], [3.039, -9.994, 25.131], [6.18, -19.048, 25.122], [1.653, -8.791, 27.748], [2.698, -11.805, 27.748], [5.83, -12.408, 27.748], [3.742, -14.819, 27.748], [6.874, -15.422, 27.748], [4.786, -17.834, 27.748], [0.609, -14.216, 27.748], [7.222, -13.614, 30.261], [0.957, -12.408, 30.261], [4.09, -13.011, 30.261], [2.001, -15.422, 30.261], [5.134, -16.025, 30.261], [3.046, -9.996, 30.261], [6.178, -19.039, 30.261]]}, "notes_on_the_results": {"warnings": ["By PET-MAD's energies of known phases, these two would react, by 0.82 eV an atom. This is their contact before any new phase has grown."]}, "run_times": ["search of a film's placings with PET-MAD (109 atoms): 114 s on 16 vCPUs (AMD EPYC).", "r²SCAN+rVV10 relaxation of a slab, 5 runs (28 to 109 atoms): 53 to 632 s each on 16 vCPUs (AMD EPYC, Intel Xeon).", "r²SCAN+rVV10 relaxation of a joined cell (109 atoms): 367 s on 16 vCPUs (AMD EPYC).", "r²SCAN+rVV10 relaxation of a bare slab, 2 runs (81 atoms): 68 to 228 s each on 16 vCPUs (AMD EPYC, Intel Xeon).", "r²SCAN+rVV10 relaxation of a bare film in the DFT code, 2 runs (28 atoms): 92 to 97 s each on 16 vCPUs (AMD EPYC).", "r²SCAN+rVV10 single point of a crystal (9 atoms): 11 s on 16 vCPUs (Intel Xeon).", "HSE06 single point of a crystal (9 atoms): 10 s on 16 vCPUs (AMD EPYC).", "r²SCAN+rVV10 single point of a joined cell (109 atoms): 87 s on 16 vCPUs (AMD EPYC)."]}